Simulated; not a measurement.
{"material": "amorphous SiO₂/largely crystalline HfO₂ with an oxide layer of 75% Sn and 25% Ca", "family": "dipole layers between amorphous silica and largely crystalline hafnia", "design": {"dopant": "Ca", "codopant": "Sn", "share": 75}, "added_cations_1e14_per_cm2": {"Ca": 1.81, "Sn": 5.44}, "method": "Learned potentials made this structure. NEP89 quenched the two films, and PET-MAD relaxed them, and then, with every mass set to 25 u, melted the middle of the stack at 5000 K, held it at 3200 K for 4.5 ps, cooled it to 1400 K in 9 ps and then to 100 K, and relaxed it. r²SCAN at 500 eV (PAW, Γ point, dipole correction) then relaxed it for up to 12 steps, towards 0.12 eV/Å. Atoms tagged 0 stayed where the potentials put them, and those tagged 2 moved as one body. The undoped stacks' and crystalline oxides' values were calculated beforehand in the DFT code, with the same PAW files. A threshold shift is the vacuum step of a blank, which is the same stack with a layer of HfO₂, less this stack's.", "check_against_measurements": "This method missed its check: for six elements, differences between mean shifts were 0.32 V off, where 0.25 was allowed and predicting no change gives 0.44. That supports a large change's direction, and not its size. The other quantities are unchecked. No measured shift was compared for Ca. No measured shift was compared for Sn.", "limits": "There is no silicon channel, gate metal or fixed charge, and the layer was put at the interface by hand. The potentials have no explicit long-range electrostatics. PET-MAD's energies favour large dipoles more than r²SCAN's do, so it probably exaggerates differences between layers. The slab's free faces can set its gap. The melt's height is fixed by an assumed volume for each oxide, which the added thickness mostly repeats.", "note": "This is one small glass. Its step scatters from glass to glass by 0.6 to 1.2 V, depending on the layer, so only the mean of many is a prediction. A state's shares are as the DFT code divides it among the atoms, and another division would give other shares.", "zero_of_the_shifts": "The blank only adds HfO₂ to HfO₂, which should shift nothing, yet its vacuum step lies 0.26 ± 0.05 V from that of the stack with no layer, for an unknown cause. So the zero of these shifts is unsure by about that much, and those from the blank were mostly more negative than the measured ones. This layer's mean shift is negative from the blank and positive from the stack with no layer, so the calculation doesn't show which way it moves a threshold.", "threshold_shift_of_all_cells_V": {"mean": -0.205, "standard_error": 0.081, "cells": 120, "mean_from_the_stack_with_no_layer": 0.043}, "r2SCAN": {"vacuum_step_hafnia_less_silica_eV": -1.182, "slab_gap_eV": 2.768, "highest_filled_state_shares": {"Si": 0.0, "O": 0.95, "Hf": 0.05, "Ca": 0.01, "Sn": 0.0}, "lowest_empty_state_shares": {"Si": 0.04, "O": 0.59, "Hf": 0.02, "Ca": 0.01, "Sn": 0.34}, "threshold_shift_V": -0.214, "largest_force_left_eV_per_angstrom": 0.064, "dopants": {"Ca": {"effective_coordination_number": 4.45, "oxygen_bond_angstrom": 2.303, "share_of_its_oxygens_on_Si": 0.33, "share_of_its_oxygens_on_Hf": 0.78}, "Sn": {"effective_coordination_number": 4.65, "oxygen_bond_angstrom": 2.004, "share_of_its_oxygens_on_Si": 0.74, "share_of_its_oxygens_on_Hf": 0.22}}, "Si_O_Si_bridges": 39, "oxygens_on_one_Si": 19, "O_O_bonds": 0}, "structure_from_the_learned_potentials": {"cell_angstrom": [10.5, 10.5, 29.0], "elements": "Si O O Si O O O O O O O O O O Si O O O O Si O Si O Si O O O Si O O Si O Si Si O O O O O Si O O Si Si Si Si Si O O O O O O Si Si O O O Si Si Si Si O O O O O O Si Si O O O O Hf O O Hf Hf O O Hf O O O O O Hf Hf O O Hf Hf O O Hf O O O O O Hf O O O Hf Hf Hf O O Hf O O O Hf O O O O O O O O Hf O Hf Hf Hf Hf O O O O O O O O Hf Hf Hf Hf O O O O O O O Ca Sn O Ca O O O O O Sn Sn O O O Sn O Sn Sn", "tags": "1001111100110100100000001010110110011001000101000001100100111100111110012212212222211111122211212111212122211212122211221122112121112212122211111111111111111111111111", "positions_angstrom": [[5.871, 5.656, 9.773], [6.033, 1.217, 6.246], [3.886, 8.082, 8.562], [4.398, 5.772, 12.416], [0.574, 2.786, 11.204], [9.917, 7.211, 11.137], [10.356, 0.832, 9.373], [6.463, 4.195, 10.139], [4.447, 2.524, 7.972], [1.002, 2.716, 5.209], [3.58, 4.445, 12.827], [5.846, 5.758, 13.184], [8.086, 0.843, 7.931], [1.529, 7.65, 9.713], [3.244, 1.565, 8.502], [6.092, 9.52, 7.778], [8.516, 5.183, 14.696], [9.304, 9.105, 7.98], [6.905, 5.936, 5.974], [1.547, 9.244, 5.813], [5.449, 5.414, 8.225], [9.769, 4.477, 8.441], [0.288, 3.91, 7.341], [2.596, 6.413, 5.936], [8.531, 0.417, 16.613], [10.462, 9.365, 5.533], [8.299, 9.826, 10.248], [6.982, 0.121, 6.948], [1.522, 8.726, 13.666], [4.629, 5.919, 10.799], [2.14, 1.703, 5.824], [8.345, 4.585, 11.807], [3.112, 8.366, 13.744], [4.805, 9.402, 8.749], [7.857, 9.764, 5.88], [8.891, 3.454, 9.363], [3.605, 9.678, 12.761], [8.753, 5.523, 7.751], [1.642, 5.239, 5.338], [9.988, 4.573, 15.104], [5.622, 3.816, 6.073], [9.032, 7.354, 5.917], [8.516, 5.862, 6.187], [6.852, 1.639, 12.754], [4.952, 2.414, 6.422], [0.953, 1.376, 10.489], [9.152, 8.893, 6.345], [4.192, 6.049, 5.916], [2.104, 0.169, 5.272], [2.278, 7.878, 5.231], [9.487, 4.816, 5.326], [2.491, 1.688, 9.922], [1.013, 0.188, 11.58], [5.515, 5.344, 6.589], [2.284, 7.912, 8.313], [5.064, 9.536, 10.339], [2.138, 6.531, 7.491], [2.01, 1.713, 7.46], [9.058, 10.44, 8.931], [4.986, 9.884, 11.897], [0.673, 6.46, 10.465], [7.872, 3.572, 10.626], [3.814, 0.082, 8.34], [1.738, 9.137, 7.416], [0.202, 5.345, 9.416], [7.492, 2.138, 11.318], [6.93, 6.901, 9.964], [6.034, 8.831, 12.559], [7.189, 9.18, 13.66], [0.465, 4.179, 5.751], [3.65, 2.209, 5.474], [3.542, 8.49, 15.27], [7.311, 10.113, 23.725], [2.063, 3.102, 23.742], [7.902, 8.436, 19.756], [2.063, 10.107, 23.73], [4.507, 6.599, 23.791], [1.707, 8.256, 19.606], [5.936, 3.102, 22.251], [9.751, 3.106, 23.788], [7.311, 3.11, 23.718], [0.69, 10.108, 22.258], [9.752, 6.609, 23.782], [0.049, 5.87, 15.879], [0.471, 1.437, 18.073], [10.381, 0.206, 14.453], [6.084, 3.002, 20.092], [3.315, 10.01, 16.669], [7.294, 4.868, 19.512], [2.063, 6.609, 23.741], [4.507, 3.097, 23.786], [0.693, 3.109, 22.267], [2.162, 5.031, 19.663], [3.413, 1.079, 18.169], [10.076, 4.857, 21.973], [6.483, 9.999, 16.81], [2.099, 8.355, 21.778], [1.26, 10.198, 20.149], [6.391, 10.028, 20.195], [6.294, 1.355, 17.953], [7.348, 8.357, 21.773], [9.813, 6.534, 17.785], [10.074, 8.358, 21.967], [0.862, 6.547, 20.258], [2.102, 4.86, 21.785], [8.606, 8.358, 23.355], [3.355, 1.35, 23.364], [7.33, 1.276, 19.693], [9.762, 8.279, 16.589], [7.349, 4.865, 21.769], [1.99, 1.502, 19.493], [4.506, 10.1, 23.789], [9.81, 3.161, 16.048], [9.752, 10.108, 23.781], [8.602, 1.357, 23.352], [7.346, 1.358, 21.767], [7.221, 8.401, 17.934], [6.202, 6.61, 20.13], [10.075, 1.36, 21.968], [4.819, 1.35, 21.967], [3.288, 3.391, 19.273], [8.662, 4.836, 17.8], [4.825, 4.854, 21.976], [3.355, 8.349, 23.364], [5.819, 4.708, 18.135], [4.871, 2.887, 18.082], [8.603, 4.857, 23.356], [10.136, 9.909, 17.733], [5.937, 10.103, 22.256], [0.84, 3.179, 20.046], [1.721, 9.267, 17.717], [10.21, 8.302, 19.01], [2.099, 1.362, 21.779], [4.823, 8.351, 21.973], [8.588, 2.944, 19.499], [7.312, 6.608, 23.735], [0.435, 4.085, 13.912], [0.693, 6.608, 22.264], [5.942, 6.604, 22.261], [3.358, 4.85, 23.369], [10.053, 3.328, 18.26], [8.619, 6.519, 19.525], [5.866, 2.78, 13.599], [2.622, 2.12, 13.168], [3.615, 7.076, 12.968], [4.833, 9.17, 17.584], [8.39, 8.307, 12.983], [5.463, 0.876, 12.192], [5.182, 7.004, 18.164], [4.116, 2.048, 14.64], [4.271, 3.198, 16.213], [10.124, 7.76, 14.461], [2.551, 0.711, 15.203], [8.202, 2.568, 13.678], [6.95, 8.861, 15.184], [0.748, 5.013, 18.211], [1.481, 5.718, 11.637], [1.708, 3.896, 12.407], [8.183, 8.007, 10.975], [5.094, 0.504, 15.604], [7.521, 0.306, 13.554], [3.073, 6.767, 19.066], [7.242, 4.427, 13.45], [8.785, 10.34, 19.25], [1.592, 0.312, 13.441], [9.079, 1.487, 15.053]]}, "structure_after_r2SCAN": {"cell_angstrom": [10.5, 10.5, 29.0], "elements": "Si O O Si O O O O O O O O O O Si O O O O Si O Si O Si O O O Si O O Si O Si Si O O O O O Si O O Si Si Si Si Si O O O O O O Si Si O O O Si Si Si Si O O O O O O Si Si O O O O Hf O O Hf Hf O O Hf O O O O O Hf Hf O O Hf Hf O O Hf O O O O O Hf O O O Hf Hf Hf O O Hf O O O Hf O O O O O O O O Hf O Hf Hf Hf Hf O O O O O O O O Hf Hf Hf Hf O O O O O O O Ca Sn O Ca O O O O O Sn Sn O O O Sn O Sn Sn", "tags": "1001111100110100100000001010110110011001000101000001100100111100111110012212212222211111122211212111212122211212122211221122112121112212122211111111111111111111111111", "positions_angstrom": [[5.963, 5.608, 9.75], [6.033, 1.217, 6.246], [3.886, 8.082, 8.562], [4.559, 5.758, 12.422], [0.614, 2.753, 11.216], [10.053, 7.13, 11.258], [10.368, 0.816, 9.372], [6.533, 4.124, 10.055], [4.447, 2.524, 7.972], [1.002, 2.716, 5.209], [3.735, 4.442, 12.854], [6.018, 5.776, 13.162], [8.086, 0.843, 7.931], [1.522, 7.666, 9.704], [3.244, 1.565, 8.502], [6.092, 9.52, 7.778], [8.766, 5.259, 14.536], [9.304, 9.105, 7.98], [6.905, 5.936, 5.974], [1.547, 9.244, 5.813], [5.449, 5.414, 8.225], [9.769, 4.477, 8.441], [0.288, 3.91, 7.341], [2.596, 6.413, 5.936], [8.818, 0.5, 16.426], [10.462, 9.365, 5.533], [8.351, 9.762, 10.242], [6.982, 0.121, 6.948], [1.735, 8.736, 13.649], [4.758, 5.876, 10.804], [2.14, 1.703, 5.824], [8.426, 4.588, 11.686], [3.316, 8.37, 13.706], [4.805, 9.402, 8.749], [7.857, 9.764, 5.88], [8.951, 3.384, 9.295], [3.759, 9.681, 12.69], [8.753, 5.523, 7.751], [1.642, 5.239, 5.338], [10.228, 4.634, 14.964], [5.622, 3.816, 6.073], [9.032, 7.354, 5.917], [8.516, 5.862, 6.187], [7.049, 1.64, 12.683], [4.952, 2.414, 6.422], [0.976, 1.356, 10.473], [9.152, 8.893, 6.345], [4.192, 6.049, 5.916], [2.104, 0.169, 5.272], [2.278, 7.878, 5.231], [9.487, 4.816, 5.326], [2.508, 1.718, 9.917], [1.114, 0.14, 11.523], [5.515, 5.344, 6.589], [2.284, 7.912, 8.313], [5.156, 9.546, 10.309], [2.138, 6.531, 7.491], [2.01, 1.713, 7.46], [9.064, 10.436, 8.928], [5.15, 9.898, 11.857], [0.765, 6.422, 10.454], [7.948, 3.527, 10.554], [3.814, 0.082, 8.34], [1.738, 9.137, 7.416], [0.175, 5.358, 9.42], [7.652, 2.078, 11.225], [7.052, 6.831, 9.94], [6.191, 8.841, 12.507], [7.369, 9.208, 13.577], [0.465, 4.179, 5.751], [3.65, 2.209, 5.474], [3.847, 8.536, 15.19], [7.676, 10.254, 23.483], [2.428, 3.243, 23.5], [8.262, 8.574, 19.525], [2.428, 10.247, 23.488], [4.871, 6.74, 23.55], [2.05, 8.399, 19.381], [6.3, 3.243, 22.009], [10.115, 3.247, 23.546], [7.675, 3.25, 23.477], [1.055, 10.248, 22.017], [10.117, 6.75, 23.54], [0.34, 5.93, 15.679], [0.812, 1.563, 17.848], [10.689, 0.308, 14.396], [6.421, 3.144, 19.852], [3.644, 10.12, 16.52], [7.632, 5.013, 19.278], [2.427, 6.75, 23.499], [4.871, 3.238, 23.544], [1.057, 3.249, 22.026], [2.522, 5.177, 19.424], [3.756, 1.202, 17.973], [10.44, 4.998, 21.731], [6.789, 10.126, 16.666], [2.464, 8.495, 21.537], [1.604, 10.337, 19.917], [6.733, 10.171, 19.949], [6.632, 1.516, 17.72], [7.712, 8.497, 21.532], [10.191, 6.645, 17.622], [10.438, 8.499, 21.725], [1.2, 6.678, 19.998], [2.467, 5.0, 21.544], [8.97, 8.498, 23.114], [3.72, 1.49, 23.122], [7.671, 1.416, 19.464], [10.104, 8.356, 16.389], [7.714, 5.005, 21.528], [2.329, 1.638, 19.271], [4.87, 10.24, 23.547], [10.035, 3.243, 15.913], [10.117, 10.248, 23.54], [8.967, 1.498, 23.111], [7.71, 1.498, 21.525], [7.548, 8.506, 17.728], [6.544, 6.737, 19.88], [10.439, 1.501, 21.727], [5.184, 1.491, 21.725], [3.624, 3.526, 19.049], [9.013, 4.974, 17.61], [5.189, 4.994, 21.734], [3.719, 8.49, 23.122], [6.165, 4.836, 17.883], [5.207, 3.03, 17.868], [8.967, 4.998, 23.114], [10.463, 10.022, 17.49], [6.301, 10.244, 22.014], [1.188, 3.318, 19.823], [2.036, 9.382, 17.505], [10.54, 8.459, 18.809], [2.464, 1.503, 21.537], [5.187, 8.492, 21.732], [8.932, 3.076, 19.304], [7.677, 6.749, 23.493], [0.634, 4.056, 13.784], [1.058, 6.748, 22.022], [6.306, 6.744, 22.019], [3.722, 4.991, 23.127], [10.402, 3.441, 18.083], [8.98, 6.65, 19.331], [6.072, 2.831, 13.459], [2.855, 2.1, 12.966], [3.768, 7.065, 12.937], [5.153, 9.326, 17.468], [8.542, 8.307, 12.911], [5.624, 0.883, 12.183], [5.519, 7.129, 17.899], [4.353, 2.119, 14.46], [4.554, 3.298, 16.002], [10.32, 7.725, 14.269], [2.834, 0.79, 15.053], [8.384, 2.595, 13.576], [7.148, 8.891, 15.096], [1.12, 5.11, 17.969], [1.71, 5.642, 11.483], [1.9, 3.844, 12.295], [8.321, 7.929, 10.943], [5.386, 0.592, 15.412], [7.748, 0.314, 13.436], [3.415, 6.91, 18.828], [7.429, 4.459, 13.384], [9.117, 10.486, 19.008], [1.854, 0.304, 13.325], [9.372, 1.585, 14.902]]}, "run_times": ["melt and quench of 2 cells with the learned potential PET-MAD, 64 runs (166 atoms): 2,030 to 5,473 s each on 4 vCPUs (AMD EPYC, Intel Xeon).", "r²SCAN relaxation, 126 runs (166 atoms): 122 to 878 s each on 16 vCPUs (AMD EPYC, Intel Xeon).", "HSE06 single point, 4 runs (166 atoms): 543 to 712 s each on 16 vCPUs (AMD EPYC, Intel Xeon)."]}